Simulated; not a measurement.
{"formula": "K2CeHo2S6", "space_group": "C2/m", "property": "relaxed structure and formation energy", "method": {"name": "r²SCAN+rVV10", "program": "our DFT code", "known_error": "On compounds with a large volume per atom in our tests, it missed measured formation enthalpies by 0.06 eV per atom and volumes by 1.7% on average. Its competing phases and elements may have used any of our builds. Put on one zero, their energies agreed within 0.13 meV per atom in nine of ten, but about one magnetic run in fifty ended in another state."}, "notes": ["A learned potential took the relaxation's first steps, and DFT finished it. No distortion of lower symmetry was looked for, except any that an order of spins or orbitals brings, so the crystal may be unstable against one.", "The hull is built from a list of measured and predicted phases of these elements, in the same method. Most of those were relaxed by a learned potential and then loosely by DFT, which in a few left the potential's cell as it was.", "A label such as S1 counts that element's sites, in the structure's order.", "The formation energy is relative to bcc K, fcc Ce, hcp Ho (taken without spin, though weak 5d moments would lower that metal by about 20 meV per atom in r²SCAN with 4f frozen) and orthorhombic S₈.", "Our list of phases has no other structure of this formula, so none was compared.", "Ho is calculated as trivalent, with its 4f electrons held in the core, so their moment and levels are left out. Its PAW file is pslibrary's, regenerated with an added f projector that was set by agreement with VASP.", "Holding 4f in the core leaves false steps in formation energy from one lanthanide to the next. The energy above the hull mostly cancels these steps. r²SCAN leaves the 4f electron of trivalent Ce at the Fermi level, which can make an insulator a metal. A partly filled 4f shell has several states in r²SCAN, and a calculation can end in one that is up to 0.1 eV per atom above the lowest. A frozen 4f shell overstates the lanthanides' contraction. In our r²SCAN tests against measured cells, insulators' volumes were typically 2% too large with Pr or Nd and 1 to 2% too small with Dy to Tm, against 0.5% too large with Y, La or Lu.", "The gap in r²SCAN+rVV10 is typically 20 to 30% too narrow, by our tests."], "caution": "Some of these results are doubtful; see the notes after them.", "values": {"formation_energy_eV_per_atom": -2.133, "energy_above_hull_meV_per_atom": 40, "band_gap_eV": 1.47, "gap_is_direct": true, "least_direct_gap_eV": 1.47, "density_g_per_cm3": 4.03, "volume_Å3_per_atom": 27.72, "magnetic_order_without_the_4f_moments_of_Ho": "none", "dimensions_of_bonding": 3, "is_polar": false, "nearest_neighbours_Å": {"Ce–S": 2.72, "Ho–S": 2.72, "K–S": 3.19}, "neighbours": {"K": "6 S (2 at 3.19 and 4 at 3.20 Å) [KS₆ octahedron, angles 77 to 103°]", "Ce": "6 S (2 at 2.72 and 4 at 2.73 Å) [CeS₆ octahedron, angles 86 to 94°]", "Ho": "6 S (2 at 2.72 and 4 at 2.73 Å) [HoS₆ octahedron, angles 86 to 94°]", "S1": "1 Ce at 2.72 Å, 2 Ho at 2.73 Å and 2 K at 3.20 Å", "S2": "2 Ho at 2.72 and 2.73 Å, 1 Ce at 2.73 Å and 2 K at 3.19 and 3.20 Å"}, "shortest_distances_of_other_pairs_Å": {"K–K": 3.98, "Ho–Ho": 3.98, "Ce–Ho": 3.99}, "lowest_mixture_of_other_formulas": [{"formula": "KHoS2", "space_group": "R-3m", "share_of_atoms": 0.671, "formation_energy_eV_per_atom": -2.208, "structure_is_from": "the Materials Project"}, {"formula": "Ce3S5", "space_group": "Pnma", "share_of_atoms": 0.168, "formation_energy_eV_per_atom": -2.321, "structure_is_by_analogy": true}, {"formula": "KCe2S6", "space_group": "Immm", "share_of_atoms": 0.126, "formation_energy_eV_per_atom": -1.72, "structure_is_by_analogy": true}, {"formula": "Ho2S3", "space_group": "Pnma", "share_of_atoms": 0.035, "formation_energy_eV_per_atom": -2.435, "structure_is_from": "the Materials Project"}], "energy_above_that_mixture_meV_per_atom": 40}, "structure": {"cell": {"a": 6.909, "b": 11.981, "c": 7.722, "beta": 107.43}, "sites": [["K", "4g", 0, 0.1677, 0], ["Ce", "2c", 0, 0, 0.5], ["Ho", "4h", 0, 0.3338, 0.5], ["S", "4i", 0.2654, 0, 0.3014], ["S", "8j", 0.2321, 0.1676, 0.6984]], "relaxed_in": "r²SCAN+rVV10", "before_relaxation": {"source": "a calculated one from the Alexandria database", "space_group": "C2/m", "cell": {"a": 6.97, "b": 12.076, "c": 7.86, "beta": 107.26}, "sites": [["K", "4g", 0, 0.1679, 0], ["Ce", "2c", 0, 0, 0.5], ["Ho", "4h", 0, 0.3339, 0.5], ["S", "4i", 0.2656, 0, 0.3053], ["S", "8j", 0.2302, 0.1676, 0.6947]]}}, "notes_on_the_results": {"notes": ["Through its 6 S, Ce shares edges with 6 Ho. Through its 6 S, Ho shares edges with 3 Ce and 3 Ho. That count leaves out K.", "No moments survive from a start with parallel spins.", "The band gap is direct, at Γ. The conduction bands are as low at the zone-boundary point k = (0.5, 0.5, −0.5), to within 0.01 eV. Here k is in the reciprocal axes of the conventional cell.", "Its Ce comes out tetravalent, with no moment, which is doubtful in a compound without N, O, F or Cl: in our tests Ce was trivalent in all 30 such compounds that had a gap and a measured structure, though most of their formulas ask for that. So the real crystal, if it exists, may have moments on Ce, and then a narrower gap or none, whatever the method's usual error."]}, "run_times": {"relaxation_and_ground_state": ["The learned potential PET-OMat, first guess at the structure, which DFT may not use (11 atoms): 7 s on 4 vCPUs (Intel Xeon).", "Our DFT code, r²SCAN+rVV10 single point (11 atoms, 40 k-points, spin-polarised): 17 s on 4 vCPUs (Intel Xeon).", "Our DFT code, r²SCAN+rVV10 single point (11 atoms, 180 k-points): 11 s on 16 vCPUs (Intel Xeon).", "Our DFT code, r²SCAN+rVV10 relaxation (11 atoms, 40 k-points, 5 steps): 14 s on 16 vCPUs (Intel Xeon).", "Our DFT code, r²SCAN+rVV10 single point with band energies, 2 runs (11 atoms, 40 k-points): 8 s (bands at 77 k-points) and 8 s (bands at 33 k-points) on 16 vCPUs (Intel Xeon).", "Together these used 13 vCPU-minutes."]}}